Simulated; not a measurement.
{"formula": "BOS", "space_group": "P1", "property": "surface energy and band edges", "of": {"face": "(0 1 1)", "terminations": ["B2O2S, with S at 0.15 Å beneath it as cut", "S, with B2O2S at 0.15 Å beneath it as cut"]}, "method": {"name": "r²SCAN+rVV10 on a slab", "program": "dft"}, "notes": ["The cut breaks no bond between nearest neighbours.", "The slab's two sides differ, so its energy and stress are their means, and any pair of numbers is in the order of the terminations.", "The slab is bare and stoichiometric. A learned potential (PET-OMat) chose its cut.", "The remaining notes are on the crystal's structure and ground state.", "The gap in r²SCAN+rVV10 is typically 20 to 30% too narrow, by our tests."], "caution": "Some of these results are doubtful; see the notes after them.", "structure": {"cell": {"a": 4.812, "b": 4.706, "c": 5.121, "alpha": 68.97, "beta": 62.82, "gamma": 60.17}, "sites": [["B", "1a", 0, 0, 0], ["B", "1a", 0.4786, 0.0149, 0.0119], ["O", "1a", 0.2384, 0.8828, 0.1325], ["O", "1a", 0.7378, 0.8992, 0.1175], ["S", "1a", 0.0418, 0.3158, 0.6628], ["S", "1a", 0.4351, 0.3567, 0.6954]], "relaxed_in": "r²SCAN+rVV10", "starting_structure": "a calculated one from the Alexandria database", "slab": {"atoms": 42, "thickness_A": 23.0, "surface_cell": {"a": 4.81, "b": 5.57, "gamma": 90.0}}}, "values": {"mean_surface_energy_J_per_m2": null, "ionisation_energy_eV": null, "electron_affinity_eV": null}, "ground_state": {"method": "r²SCAN+rVV10", "program": "dft", "energy_above_hull_meV_per_atom": 86, "magnetic_order": "none"}, "notes_on_the_results": {"notes": ["As cut, the slab has an electric field inside, from a polar cut or from charge that passes between its sides, and it wasn't relaxed. Another termination of this face needn't have one. Such a field tilts a slab's levels, and makes its energy depend on its thickness. So its figures are unreliable, and none is given as a value."], "on_the_method": {"known_error": "None applies, since it gives no value."}}, "run_times": {"this_property": ["The learned potential PET-OMat, first guess at the structure, which DFT may not use (6 atoms): 11 s on 4 vCPUs (AMD EPYC).", "The learned potential PET-OMat, screening and relaxations of candidate slabs, 4 runs (at most 128 atoms): from 52 s (1 face) to 6.0 min (14 faces) on 16 vCPUs (AMD EPYC), summing to 9.8 min.", "r²SCAN+rVV10 single point, 6 runs (cell with vacuum): from 10 s (36 atoms, 20 k-points) to 31 s (42 atoms, 20 k-points) on 16 vCPUs, summing to 93 s.", "r²SCAN+rVV10 single point, 5 runs: from 8 s (6 atoms, 120 k-points) to 46 s (30 atoms, 6 k-points, cell with vacuum) on 4 vCPUs (Intel Xeon), summing to 1.7 min.", "r²SCAN+rVV10 relaxation in a fixed cell, 2 runs (12 k-points, cell with vacuum, 14 steps): 27 s (30 atoms) and 1.8 min (42 atoms) on 16 vCPUs.", "r²SCAN+rVV10 single point with band energies (42 atoms, 20 k-points, bands at 29 k-points, cell with vacuum): 37 s on 16 vCPUs (AMD EPYC).", "r²SCAN+rVV10 single point with band energies, 2 runs (6 atoms, bands at 1 k-point): 8 s (80 k-points) and 11 s (180 k-points) on 4 vCPUs (Intel Xeon).", "HSE06 single point with band energies (6 atoms, 180 k-points, bands at 3 k-points): 9 s on 16 vCPUs (AMD EPYC).", "HSE06 single point (30 atoms, 6 k-points, cell with vacuum): 47 s on 16 vCPUs (Intel Xeon).", "Together these used 4.2 vCPU-hours.", "These runs were for 4 cuts of its faces together."]}}